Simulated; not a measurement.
{"formula": "LiMgCl3", "space_group": "C2/m", "property": "band gap", "method": {"name": "HSE06, without phonons or spin–orbit coupling, but for the values that name the coupling", "program": "dft"}, "notes": ["Coordinates of k are in the reciprocal axes of the conventional cell."], "caution": "The crystal's structure or ground state is in some doubt; see the notes after the results.", "values": {"band_gap_eV": 7.01, "gap_type": "indirect, but nearly direct", "valence_top_at": "zone-boundary point k = (0, 1, 0)", "conduction_bottom_at": "Γ", "least_direct_gap_eV": 7.03, "least_direct_gap_at": "Γ", "band_gap_with_spin_orbit_eV": 7.0}, "structure": {"cell": {"a": 6.255, "b": 11.084, "c": 6.264, "beta": 108.98}, "sites": [["Li", "4g", 0, 0.1614, 0], ["Mg", "4h", 0, 0.3369, 0.5], ["Cl", "4i", 0.2644, 0, 0.2598], ["Cl", "8j", 0.2472, 0.3173, 0.2553]], "relaxed_in": "r²SCAN", "starting_structure": "a calculated one from the Alexandria database"}, "ground_state": {"method": "r²SCAN", "program": "dft", "energy_above_hull_meV_per_atom": 21, "band_gap_eV": 6.48, "magnetic_order": "none"}, "notes_on_the_results": {"notes": ["The gap with spin–orbit coupling is HSE06's, less the 0.01 eV that the coupling takes from the gap in r²SCAN on this structure.", "The remaining notes are on the crystal's structure and ground state.", "Learned potentials relaxed some other structures of this formula and put them higher, and DFT didn't calculate them, so one may still be lower."], "on_the_method": {"known_error": "In our tests on 19 halides to which it gave over 6 eV, HSE06 was 2 eV narrower than the measured gap on average."}}, "run_times": {"this_property": ["HSE06 single point with band energies (10 atoms, 3×3×3 k-mesh, bands at 7 k-points): 20 s on 16 vCPUs (Intel Xeon).", "r²SCAN+SOC single point with band energies (10 atoms, 48 k-points, with a search for the band edges over many further k-points): 12 s on 16 vCPUs (Intel Xeon).", "Together these used 8.5 vCPU-minutes.", "Of these, the runs added for a study of the band edges with spin–orbit coupling (methods run: r²SCAN+SOC) used 3.2 vCPU-minutes.", "A calculation may also rest on runs that weren't added for it."]}}